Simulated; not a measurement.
{"formula": "EuMn7O12", "space_group": "Im-3", "property": "magnetic ground state among collinear orders", "method": {"name": "r²SCAN+U (U = 1.7 eV on Mn)", "program": "dft", "known_error": "On oxides and halides with a U in our tests, it told rightly whether a magnet has a net moment or is an antiferromagnet in 158 of 184, missed measured ordered moments by 0.3 μB on average, and gave an order to 10 of 11 that really have none. Its competing phases and elements may have used any of our builds. Put on one zero, their energies agreed within 0.13 meV per atom in nine of ten, but about one magnetic run in fifty ended in another state."}, "notes": ["The moments are spins alone, and a site's is that within a sphere whose radius is about 0.4 of its atom's shortest bond.", "A label such as Mn1 counts that element's sites, in the structure's order.", "The polarisation is averaged over about 0.1 eV.", "Eu's filled 4f levels lie too high, and can add states of one spin at the Fermi level, so the polarisation may be far too large.", "r²SCAN puts Eu's filled 4f levels too high, which narrows the gap of a compound of divalent Eu or closes it, and its volume can be 5% too small. It also binds trivalent Eu too weakly, by about 0.6 eV for each Eu atom beyond its usual error, in our test against measurement."], "caution": "Some of these results are doubtful; see the notes after them.", "structure": {"cell": {"a": 7.443}, "sites": [["Eu", "2a", 0, 0, 0], ["Mn", "6b", 0, 0.5, 0.5], ["Mn", "8c", 0.25, 0.25, 0.25], ["O", "24g", 0, 0.1767, 0.3087]], "relaxed_in": "r²SCAN+U (U = 1.7 eV on Mn)", "starting_structure": "a calculated one from the Open Quantum Materials Database"}, "values": {"magnetic_order": "ferromagnetic", "kind_of_order_is_decided_in_this_method": false, "net_moment_μB_per_formula_unit": 34.0, "magnetisation_T": 1.92, "site_moments_μB": {"Eu": 6.38, "Mn1": 3.48, "Mn2": 3.44, "O": -0.04}, "spin_polarisation_at_fermi_level_percent": 100, "whole_band_gap_of_the_insulating_spin_eV": 4.0, "list_of_orders": [{"order": "parallel spins", "energy_meV_per_magnetic_atom": 0}, {"order": "Eu opposed to Mn (spins opposed in none of the Mn1–Mn2 pairs at 3.22 Å and all of the Eu–Mn2 pairs at 3.22 Å)", "energy_meV_per_magnetic_atom": 0.4}, {"order": "spins opposed in 1/3 of the Mn1–Mn2 pairs at 3.22 Å and all of the Eu–Mn2 pairs at 3.22 Å", "energy_meV_per_magnetic_atom": 11.4}, {"order": "spins opposed in all of the Mn1–Mn2 pairs at 3.22 Å and all of the Eu–Mn2 pairs at 3.22 Å", "energy_meV_per_magnetic_atom": 68}]}, "ground_state": {"method": "r²SCAN+U", "program": "dft", "energy_above_hull_meV_per_atom": 6}, "notes_on_the_results": {"notes": ["By their coarse meshes of k-points, the list's energies can be several meV off.", "Its Eu has a moment of about 6 μB, which marks it as trivalent, or nearly so. The real trivalent ion has no moment in its ground state, since its orbital moment, which is left out here, cancels its spin. r²SCAN+U also puts its one empty majority-spin 4f level at or just above the Fermi level, which closes any real gap or makes it far too narrow.", "The magnetic order is undecided, since the states that were compared may fill their orbitals differently. The values are for the one that ends lowest.", "This is the lowest state found from 34 collinear starts. The list's distances and energies, per Eu or Mn atom, are from rougher runs with fewer k-points, on the structure relaxed from parallel spins. The list leaves out further states, from +13.2 up.", "The electrons with a U may settle in several states, and this is the lowest that a search found in this cell. A run that starts from free atoms' orbitals, with high parallel spins, ends instead in another metallic state. That lies 3 meV per atom above the lowest state that a search of the orbitals finds, with both on a starting guess that a learned potential had relaxed and DFT hadn't. A second search, in the final magnetic order, lowered the energy by 3 meV per atom, so the magnetic orders were ranked with other orbitals, and the ranking is in doubt.", "It is a half-metal, with its gap in the minority spin.", "The crystal comes out as a metal with its U, which suits insulators: a U favours moments, and an order of charges or orbitals that would open a gap can be missed."]}}